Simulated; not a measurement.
{"formula": "Tl2DyHoSe4", "space_group": "P2/m", "property": "band gap", "method": {"name": "HSE06, without phonons or spin–orbit coupling, but for the values that name the coupling", "program": "our DFT code", "known_error": "In our tests on six semiconductors with 4f electrons in the core, HSE06's gap was narrower than the measured one, mostly an edge of absorption, by 0.35 eV on average and by up to 0.6."}, "notes": ["HSE06's band edges were sought on its k-mesh, at points where the ground state's bands lie at or near their edges, and where its own levels pointed to a narrower gap. So a place that symmetry doesn't fix is usually taken from those bands, and is only rough.", "Real 4f levels can lie within the gap, and absorb light below it.", "Coordinates of k are in the reciprocal axes of the conventional cell.", "The remaining notes are on the crystal's structure and ground state.", "Dy and Ho are calculated as trivalent, with their 4f electrons held in the core, so those moments and levels are left out. Their PAW files are pslibrary's, regenerated with an added f projector that was set by agreement with VASP.", "The ground state's values with spin–orbit coupling are our DFT code's without it, plus the changes that VASP finds in r²SCAN, since our DFT code can't add it with our PAW files that hold 4f electrons in the core."], "caution": "The crystal's structure or ground state is in some doubt; see the notes after the results.", "values": {"band_gap_eV": 1.68, "gap_type": "indirect", "valence_top_at": "zone-boundary point k = (0, 0, 0.5)", "conduction_bottom_at": "near k = (0.44, 0.44, −0.51)", "least_direct_gap_eV": 1.82, "least_direct_gap_at": "zone-boundary point k = (0, 0, 0.5)", "band_gap_with_spin_orbit_eV": 1.57, "least_direct_gap_with_spin_orbit_eV": 1.76}, "structure": {"cell": {"a": 7.132, "b": 4.118, "c": 8.055, "beta": 107.16}, "sites": [["Tl", "1a", 0, 0, 0], ["Tl", "1e", 0.5, 0.5, 0], ["Dy", "1f", 0, 0.5, 0.5], ["Ho", "1g", 0.5, 0, 0.5], ["Se", "2m", 0.2362, 0, 0.7055], ["Se", "2n", 0.266, 0.5, 0.295]], "relaxed_in": "r²SCAN+rVV10", "starting_structure": "a calculated one from the Alexandria database"}, "ground_state": {"method": "r²SCAN+rVV10", "program": "our DFT code", "energy_above_hull_meV_per_atom": 0, "band_gap_eV": 1.42, "band_gap_with_spin_orbit_eV": 1.31, "magnetic_order_without_4f_moments": "none"}, "notes_on_the_results": {"notes": ["The gap with spin–orbit coupling is HSE06's, less the 0.11 eV that the coupling takes from the gap in VASP's r²SCAN on this structure. That is only an estimate, and may be too wide, since VASP's band edges weren't searched for. The least direct gap with it is estimated in the same way. The coupling can't be added in our DFT code, since our PAW files with 4f electrons in the core are only scalar-relativistic.", "The remaining notes are on the crystal's structure and ground state.", "The ground state's band edges weren't searched for again with spin–orbit coupling, so its gap with that may be too wide."]}, "run_times": {"this_property": ["Our DFT code, HSE06 single point with band energies (8 atoms, 72 k-points, bands at 4 k-points): 3.6 min on 16 vCPUs (Intel Xeon)."]}}